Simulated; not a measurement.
{"formula": "Sr4Hf3O10", "space_group": "Cmce", "property": "refractive index and optical absorption", "method": {"name": "r²SCAN by independent particles, moved to HSE06's gap, without excitons, local fields, phonons or spin–orbit coupling", "program": "dft", "known_error": "In our tests on 54 crystals with direct gaps over 1.2 eV, it missed the refractive index measured below the gap by 3% on average, while Abbe numbers were about a quarter too high, and absorption near the edge was often only half the measured."}, "notes": ["Coordinates of k are in the reciprocal axes of the conventional cell.", "The remaining notes are on the crystal's structure and ground state.", "The gap in r²SCAN is typically 20 to 30% too narrow, by our tests."], "caution": "The crystal's structure or ground state is in some doubt; see the notes after the results.", "structure": {"cell": {"a": 29.566, "b": 5.734, "c": 5.734}, "sites": [["Sr", "8d", 0.2943, 0, 0], ["Sr", "8d", 0.4303, 0, 0], ["Hf", "4a", 0, 0, 0], ["Hf", "8d", 0.141, 0, 0], ["O", "8d", 0.0702, 0, 0], ["O", "8d", 0.2114, 0, 0], ["O", "8f", 0, 0.195, 0.305], ["O", "16g", 0.1399, 0.2, 0.7]], "relaxed_in": "r²SCAN", "starting_structure": "a calculated one from the Alexandria database"}, "values": {"refractive_index_at_long_wavelengths": 1.93, "electronic_permittivity": 3.74, "refractive_index_at_589_nm": 1.97, "refractive_index_at_589_nm_by_polarisation": {"along a": 1.98, "along b": 1.96, "along c": 1.96}, "birefringence_at_long_wavelengths": 0.025, "birefringence_at_589_nm": 0.026, "abbe_number": 43, "onset_of_direct_absorption_at_1_per_μm_eV": 5.86, "onset_above_band_gap_eV": 0.1, "onset_of_direct_absorption_at_10_per_μm_eV": 6.21, "direct_absorption_at_589_nm_per_μm": 0, "efficiency_of_an_ideal_solar_cell_0.5_μm_thick_by_direct_absorption_percent": 0.0}, "ground_state": {"method": "r²SCAN", "program": "dft", "energy_above_hull_meV_per_atom": 10, "magnetic_order": "none"}, "notes_on_the_results": {"notes": ["Every transition is moved up by 0.96 eV, which makes the least direct gap 5.79 eV, as in HSE06. The band gap in HSE06 is 5.76 eV, and without phonons nothing is absorbed between the two.", "The transition across r²SCAN's least direct gap, at a point near k = (0, 0.07, 0), is weak: its Kane energy 2|p|²/m is 0.45 eV, as a mean over polarisations (0.00 along a, 0.00 along b and 1.3 along c). That is summed over the 2 transitions within about 0.03 eV of the lowest. The first transition at that point whose mean Kane energy is 1 eV or more lies 0.14 eV higher.", "The polarisations' onsets lie close together: their spread, from where one reaches 1 per μm to where all do, is 0.05 eV.", "Up to 13 eV, the mean ε₂, smoothed, has peaks of 5.3 at 8.6 eV and 4.0 at 11.6 eV.", "The onsets share the error of HSE06's gap. In our tests on crystals other than halides to which it gave 4 to 6 eV, HSE06 missed 14 measured band gaps by 0.4 eV on average, nearly always too narrow, and 28 edges of absorption by as much, either way.", "The remaining notes are on the crystal's structure and ground state.", "Learned potentials relaxed some other structures of this formula and put them higher, and DFT didn't calculate them, so one may still be lower."]}, "run_times": {"this_property": ["HSE06 single point with band energies (34 atoms, 20 k-points, bands at 6 k-points): 76 s on 16 vCPUs (AMD EPYC).", "r²SCAN single point with independent-particle optics (34 atoms, 40 k-points, 173 empty bands): 15 min on 16 vCPUs (AMD EPYC).", "r²SCAN single point with independent-particle optics (34 atoms, 40 k-points, 1 k-point for the optics, 135 empty bands): 61 s on 4 vCPUs (AMD EPYC).", "Together these used 4.4 vCPU-hours."]}}